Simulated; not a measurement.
{"material": "amorphous SiO₂/largely crystalline HfO₂ with an oxide layer of 50% Nb and 50% Tm, at 10.9×10¹⁴ cations/cm²", "family": "thinner and thicker dipole layers between amorphous silica and largely crystalline hafnia", "design": {"dopant": "Nb", "codopant": "Tm", "share": 50, "cations": 12}, "added_cations_1e14_per_cm2": {"Nb": 5.44, "Tm": 5.44}, "method": "Learned potentials made this structure. NEP89 quenched the two films, and PET-MAD relaxed them, and then, with every mass set to 25 u, melted the middle of the stack at 5000 K, held it at 3200 K for 4.5 ps, cooled it to 1400 K in 9 ps and then to 100 K, and relaxed it. r²SCAN in our DFT code at 500 eV (PAW, Γ point, dipole correction) then relaxed it for up to 12 steps, towards 0.12 eV/Å. Atoms tagged 0 stayed where the potentials put them, and those tagged 2 moved as one body. The undoped stacks' and crystalline oxides' values were calculated beforehand in our DFT code, with the same PAW files. A threshold shift is the vacuum step of a blank, which is the same stack with a layer of HfO₂, less this stack's. The learned potential is poor for open 4f shells, so it melted Lu in place of Tm, and only the DFT relaxation tells the two apart. There Tm is trivalent, with its 4f electrons held in the core, so their levels are left out of the gap. The blank's layer has as many cations as this one. What HSE06 adds to the blank is taken from a blank with eight. No cell was tested for whether bonds still join the silica to the hafnia.", "check_against_measurements": "At this dose the method failed its check. With La, Al and Y, mean shifts from the blank were 0.37 V off, where predicting no shift gives 0.29, though the three came out in the measured order. From the stack with no layer, which wasn't the check's zero, they were 0.20 V off. The measured values were interpolated or scaled from other doses, and the other elements and quantities are unchecked at this one. No measured shift was compared for Nb. No measured shift was compared for Tm.", "limits": "There is no silicon channel, gate metal or fixed charge, and the layer was put at the interface by hand. The potentials have no explicit long-range electrostatics. PET-MAD's energies favour large dipoles more than r²SCAN's do, so it probably exaggerates differences between layers. The slab's free faces can set its gap. The melt's height is fixed by an assumed volume for each oxide, which the added thickness mostly repeats.", "note": "This is one small glass. Its step scatters from glass to glass by 0.6 to 1.2 V, depending on the layer, so only the mean of many is a prediction. A state's shares are as our DFT code divides it among the atoms, and another division would give other shares.", "caution": "Some of these results are doubtful; see the notes after them.", "zero_of_the_shifts": "The blank only adds HfO₂ to HfO₂, which should shift nothing, yet its vacuum step lies 0.41 ± 0.05 V from that of the stack with no layer, for an unknown cause. So the zero of these shifts is unsure by about that much, and those from the blank were mostly more negative than the measured ones. This layer's mean shift is negative from the blank and positive from the stack with no layer, so the calculation doesn't show which way it moves a threshold.", "threshold_shift_of_all_cells_V": {"mean": -0.107, "standard_error": 0.078, "cells": 128, "mean_from_the_stack_with_no_layer": 0.303}, "r2SCAN": {"vacuum_step_hafnia_less_silica_eV": -0.829, "slab_gap_eV": 3.633, "highest_filled_state_shares": {"O": 0.96, "Si": 0.0, "Hf": 0.03, "Nb": 0.0, "Tm": 0.0}, "lowest_empty_state_shares": {"O": 0.32, "Si": 0.0, "Hf": 0.04, "Nb": 0.63, "Tm": 0.01}, "threshold_shift_V": -0.201, "largest_force_left_eV_per_angstrom": 0.104, "dopants": {"Nb": {"effective_coordination_number": 4.56, "oxygen_bond_angstrom": 1.906, "share_of_its_oxygens_on_Si": 0.16, "share_of_its_oxygens_on_Hf": 0.48}, "Tm": {"effective_coordination_number": 5.34, "oxygen_bond_angstrom": 2.236, "share_of_its_oxygens_on_Si": 0.33, "share_of_its_oxygens_on_Hf": 0.53}}, "Si_O_Si_bridges": 41, "oxygens_on_one_Si": 14, "O_O_bonds": 0}, "structure_from_the_learned_potentials": {"cell_angstrom": [10.5, 10.5, 31.0], "elements": "O Si O Si O O Si Si O Si O Si O O O O Si O O O O Si Si O O O Si O O O O O Si O O O O Si O O O O Si O O Si Si Si O O O Si O O Si O O O O O O Si Si O O O O O Si Si Si Si O Hf O O Hf O O O Hf Hf O O O Hf O Hf O Hf O O Hf O O O O Hf O O O O O Hf Hf O O Hf Hf O O Hf Hf O Hf O O Hf O O O O O O O O Hf O Hf O Hf O O O O O O Hf O O O Hf Hf Hf O O O O O Nb Nb O O Tm O O Nb Tm Nb Tm O O Nb Nb O O O O O O O O O O Tm Tm O O Tm O", "tags": "001110000111110001010111100110010101011101101011111100110110000000000011112222222112121111212222121111112121222222222121111222211122121211112111111111111111111111111111111111111111", "positions_angstrom": [[10.264, 2.8, 5.4], [2.263, 7.018, 6.945], [3.655, 1.942, 16.454], [6.712, 5.097, 16.506], [4.162, 8.322, 10.42], [3.798, 2.827, 8.19], [10.419, 5.594, 7.44], [8.931, 3.667, 5.909], [3.517, 6.931, 5.942], [5.349, 8.615, 11.473], [7.642, 1.187, 9.765], [3.804, 2.344, 9.754], [9.39, 3.536, 12.393], [5.264, 1.715, 10.091], [2.628, 7.058, 8.525], [5.298, 7.05, 7.766], [6.586, 6.3, 8.358], [8.13, 10.054, 22.07], [7.691, 7.498, 8.423], [8.644, 6.517, 10.62], [1.378, 5.684, 6.762], [1.799, 0.838, 11.471], [3.172, 9.249, 13.52], [9.589, 2.702, 10.098], [0.488, 0.077, 10.933], [4.754, 1.205, 6.248], [3.985, 2.627, 6.585], [6.179, 9.813, 10.815], [3.783, 7.062, 18.54], [5.816, 10.239, 8.219], [1.142, 0.468, 6.031], [4.767, 8.986, 12.963], [9.658, 3.0, 8.47], [2.594, 10.432, 12.537], [2.437, 2.69, 6.037], [1.015, 4.427, 10.847], [10.167, 6.987, 8.217], [7.149, 6.072, 11.186], [3.569, 3.596, 10.744], [8.221, 0.794, 16.587], [7.506, 3.908, 5.123], [1.498, 8.264, 10.458], [6.259, 0.441, 9.633], [3.308, 9.922, 7.341], [1.139, 2.194, 12.05], [5.055, 7.336, 6.178], [0.511, 9.403, 9.855], [9.033, 7.431, 9.313], [6.312, 5.699, 9.828], [3.322, 9.783, 15.012], [9.49, 8.877, 9.801], [2.648, 3.161, 16.291], [1.452, 8.335, 6.437], [1.031, 9.946, 8.437], [2.837, 7.468, 10.051], [2.481, 4.855, 12.917], [5.306, 8.948, 5.955], [3.071, 6.104, 10.818], [7.172, 4.775, 12.109], [5.923, 6.235, 5.313], [10.247, 4.506, 8.623], [1.723, 9.815, 7.015], [6.281, 4.722, 5.884], [6.855, 5.044, 7.373], [4.933, 3.802, 5.956], [8.547, 2.899, 7.292], [9.44, 5.187, 6.219], [0.447, 2.175, 7.885], [0.943, 2.064, 6.316], [4.836, 10.209, 6.913], [2.536, 4.7, 11.329], [0.075, 3.234, 11.386], [9.005, 6.325, 21.167], [9.464, 8.018, 22.014], [0.554, 6.368, 25.814], [0.549, 8.809, 25.875], [9.303, 2.421, 25.452], [2.3, 6.417, 23.855], [4.049, 6.366, 25.812], [2.301, 1.169, 23.871], [2.3, 7.663, 25.444], [5.858, 2.547, 21.773], [5.553, 8.545, 16.458], [9.3, 9.142, 24.062], [2.465, 2.261, 19.773], [5.803, 2.421, 25.453], [3.093, 10.377, 20.903], [3.26, 8.65, 19.705], [6.947, 8.004, 21.58], [2.186, 6.176, 21.771], [5.797, 6.421, 23.854], [9.937, 2.533, 17.898], [0.553, 5.004, 24.337], [2.301, 3.887, 24.056], [7.552, 8.81, 25.877], [0.551, 3.566, 25.872], [8.021, 2.487, 21.63], [9.3, 7.665, 25.445], [1.378, 8.393, 18.96], [5.286, 8.998, 19.59], [0.867, 7.7, 21.855], [5.355, 3.062, 19.859], [7.18, 4.871, 22.217], [9.177, 4.306, 21.628], [4.051, 10.256, 24.353], [0.489, 0.084, 22.271], [9.304, 6.417, 23.858], [0.865, 3.651, 19.226], [7.552, 10.257, 24.355], [5.802, 3.892, 24.058], [7.552, 1.124, 25.83], [2.301, 2.419, 25.453], [0.551, 10.256, 24.354], [9.305, 3.887, 24.054], [7.554, 5.004, 24.334], [0.554, 1.122, 25.83], [4.049, 8.808, 25.873], [9.38, 0.984, 21.265], [4.052, 1.122, 25.829], [4.084, 5.132, 22.24], [3.929, 2.145, 21.985], [0.185, 5.374, 17.953], [0.25, 2.633, 21.172], [5.802, 9.146, 24.066], [7.554, 3.566, 25.868], [5.802, 1.173, 23.871], [5.8, 7.664, 25.444], [2.073, 5.083, 20.066], [5.765, 7.354, 18.105], [3.764, 7.474, 21.321], [4.051, 5.003, 24.336], [2.3, 9.142, 24.062], [5.812, 5.96, 19.789], [9.302, 1.168, 23.872], [5.631, 0.971, 18.058], [7.549, 6.369, 25.808], [2.382, 3.849, 17.752], [2.036, 1.418, 21.634], [0.53, 4.988, 22.311], [4.583, 6.544, 14.304], [4.05, 3.564, 25.869], [4.268, 1.155, 19.586], [4.379, 0.08, 16.532], [5.667, 6.404, 21.678], [7.51, 6.097, 17.532], [3.08, 4.394, 15.347], [9.368, 4.307, 19.699], [8.19, 0.505, 19.587], [6.381, 7.375, 11.875], [10.191, 1.581, 16.344], [10.49, 9.485, 18.64], [2.72, 1.211, 10.169], [9.755, 7.828, 17.335], [8.296, 4.07, 14.207], [5.865, 0.668, 20.916], [9.742, 5.408, 15.14], [7.036, 9.496, 20.316], [4.027, 4.853, 18.931], [2.896, 6.049, 14.344], [8.93, 6.509, 19.045], [5.812, 0.77, 15.256], [9.227, 2.058, 14.763], [0.101, 6.387, 16.438], [7.516, 0.751, 14.693], [5.23, 5.343, 17.142], [6.971, 5.753, 15.018], [7.217, 2.02, 13.234], [1.802, 6.765, 15.821], [7.659, 9.498, 14.169], [1.239, 2.499, 15.774], [3.386, 10.23, 18.29], [7.427, 8.286, 18.855], [2.42, 7.823, 13.415], [7.289, 3.584, 16.434], [7.42, 2.025, 18.103], [7.576, 2.686, 11.324], [0.323, 0.42, 19.711], [0.269, 10.375, 16.909], [6.262, 7.832, 14.585], [9.405, 8.675, 20.106]]}, "structure_after_r2SCAN": {"cell_angstrom": [10.5, 10.5, 31.0], "elements": "O Si O Si O O Si Si O Si O Si O O O O Si O O O O Si Si O O O Si O O O O O Si O O O O Si O O O O Si O O Si Si Si O O O Si O O Si O O O O O O Si Si O O O O O Si Si Si Si O Hf O O Hf O O O Hf Hf O O O Hf O Hf O Hf O O Hf O O O O Hf O O O O O Hf Hf O O Hf Hf O O Hf Hf O Hf O O Hf O O O O O O O O Hf O Hf O Hf O O O O O O Hf O O O Hf Hf Hf O O O O O Nb Nb O O Tm O O Nb Tm Nb Tm O O Nb Nb O O O O O O O O O O Tm Tm O O Tm O", "tags": "001110000111110001010111100110010101011101101011111100110110000000000011112222222112121111212222121111112121222222222121111222211122121211112111111111111111111111111111111111111111", "positions_angstrom": [[10.264, 2.8, 5.4], [2.263, 7.018, 6.945], [3.656, 2.001, 16.299], [6.724, 5.209, 16.451], [4.208, 8.383, 10.36], [3.798, 2.827, 8.19], [10.419, 5.594, 7.44], [8.931, 3.667, 5.909], [3.517, 6.931, 5.942], [5.391, 8.682, 11.42], [7.661, 1.272, 9.669], [3.823, 2.375, 9.759], [9.424, 3.674, 12.332], [5.274, 1.723, 10.075], [2.628, 7.058, 8.525], [5.298, 7.05, 7.766], [6.586, 6.3, 8.358], [8.077, 10.129, 21.989], [7.691, 7.498, 8.423], [8.658, 6.522, 10.609], [1.378, 5.684, 6.762], [1.802, 0.888, 11.464], [3.212, 9.305, 13.468], [9.632, 2.709, 10.099], [0.502, 0.104, 10.93], [4.754, 1.205, 6.248], [3.985, 2.627, 6.585], [6.256, 9.862, 10.776], [3.767, 7.158, 18.452], [5.816, 10.239, 8.219], [1.142, 0.468, 6.031], [4.81, 9.07, 12.9], [9.658, 3.0, 8.47], [2.622, 10.501, 12.514], [2.437, 2.69, 6.037], [1.09, 4.449, 10.781], [10.167, 6.987, 8.217], [7.16, 6.111, 11.179], [3.634, 3.634, 10.748], [8.255, 0.905, 16.517], [7.506, 3.908, 5.123], [1.543, 8.294, 10.458], [6.294, 0.489, 9.596], [3.308, 9.922, 7.341], [1.137, 2.237, 12.053], [5.055, 7.336, 6.178], [0.532, 9.415, 9.867], [9.04, 7.443, 9.309], [6.338, 5.681, 9.826], [3.374, 9.818, 14.964], [9.514, 8.878, 9.81], [2.66, 3.238, 16.2], [1.452, 8.335, 6.437], [1.031, 9.946, 8.437], [2.882, 7.504, 10.038], [2.477, 4.922, 12.891], [5.306, 8.948, 5.955], [3.159, 6.144, 10.799], [7.174, 4.846, 12.141], [5.923, 6.235, 5.313], [10.247, 4.506, 8.623], [1.723, 9.815, 7.015], [6.281, 4.722, 5.884], [6.855, 5.044, 7.373], [4.933, 3.802, 5.956], [8.547, 2.899, 7.292], [9.44, 5.187, 6.219], [0.447, 2.175, 7.885], [0.943, 2.064, 6.316], [4.836, 10.209, 6.913], [2.595, 4.747, 11.312], [0.116, 3.301, 11.363], [8.896, 6.392, 21.105], [9.39, 8.077, 21.951], [0.468, 6.423, 25.736], [0.463, 8.864, 25.798], [9.217, 2.476, 25.375], [2.214, 6.472, 23.778], [3.963, 6.422, 25.735], [2.215, 1.224, 23.794], [2.214, 7.718, 25.367], [5.804, 2.7, 21.715], [5.594, 8.643, 16.416], [9.214, 9.197, 23.985], [2.428, 2.33, 19.714], [5.716, 2.476, 25.376], [3.07, 10.447, 20.834], [3.231, 8.736, 19.605], [6.855, 8.098, 21.525], [2.114, 6.24, 21.689], [5.711, 6.476, 23.777], [9.985, 2.616, 17.823], [0.467, 5.059, 24.26], [2.214, 3.942, 23.978], [7.465, 8.865, 25.8], [0.465, 3.621, 25.794], [7.969, 2.557, 21.521], [9.214, 7.72, 25.368], [1.338, 8.5, 18.909], [5.247, 9.121, 19.506], [0.789, 7.747, 21.817], [5.295, 3.181, 19.806], [7.065, 4.895, 22.126], [9.113, 4.377, 21.526], [3.965, 10.311, 24.276], [0.429, 0.15, 22.204], [9.217, 6.472, 23.781], [0.858, 3.703, 19.154], [7.466, 10.312, 24.278], [5.716, 3.947, 23.981], [7.466, 1.179, 25.753], [2.215, 2.474, 25.376], [0.465, 10.311, 24.276], [9.218, 3.942, 23.976], [7.468, 5.059, 24.257], [0.468, 1.177, 25.752], [3.963, 8.863, 25.796], [9.341, 1.057, 21.195], [3.966, 1.177, 25.751], [4.008, 5.199, 22.164], [3.885, 2.215, 21.907], [0.19, 5.461, 17.845], [0.2, 2.707, 21.104], [5.716, 9.201, 23.988], [7.468, 3.621, 25.79], [5.715, 1.228, 23.794], [5.714, 7.719, 25.367], [2.028, 5.173, 19.97], [5.757, 7.448, 18.054], [3.698, 7.54, 21.226], [3.964, 5.058, 24.259], [2.214, 9.197, 23.985], [5.761, 6.042, 19.728], [9.216, 1.223, 23.795], [5.626, 1.106, 17.991], [7.463, 6.424, 25.731], [2.383, 3.875, 17.68], [1.991, 1.467, 21.556], [0.457, 5.053, 22.23], [4.622, 6.648, 14.249], [3.964, 3.62, 25.792], [4.252, 1.245, 19.532], [4.411, 0.164, 16.473], [5.591, 6.492, 21.604], [7.51, 6.185, 17.498], [3.14, 4.494, 15.313], [9.348, 4.391, 19.605], [8.187, 0.556, 19.5], [6.406, 7.434, 11.818], [10.232, 1.675, 16.264], [10.451, 9.594, 18.577], [2.711, 1.269, 10.159], [9.759, 7.937, 17.26], [8.323, 4.187, 14.167], [5.846, 0.781, 20.836], [9.794, 5.542, 15.039], [6.982, 9.595, 20.265], [3.994, 4.952, 18.853], [2.939, 6.134, 14.302], [8.957, 6.611, 18.973], [5.87, 0.817, 15.194], [9.248, 2.164, 14.692], [0.131, 6.511, 16.354], [7.571, 0.829, 14.622], [5.238, 5.434, 17.074], [7.011, 5.879, 14.977], [7.255, 2.085, 13.159], [1.845, 6.877, 15.754], [7.744, 9.589, 14.081], [1.242, 2.625, 15.654], [3.385, 10.329, 18.21], [7.412, 8.357, 18.833], [2.467, 7.885, 13.325], [7.317, 3.7, 16.36], [7.442, 2.123, 18.046], [7.608, 2.772, 11.274], [0.31, 0.523, 19.65], [0.3, 10.483, 16.852], [6.299, 7.952, 14.538], [9.412, 8.74, 20.058]]}, "notes_on_the_results": {"known_limit": "Where our DFT code holds a lanthanide's 4f shell in the core, it uses pslibrary's PAW files with an added f projector. That projector was set by agreement with VASP, so a repeat in VASP isn't wholly independent. "}, "run_times": ["melt and quench of 2 cells with the learned potential PET-MAD, 64 runs (180 atoms): 2,581 to 5,042 s each on 4 vCPUs (AMD EPYC, Intel Xeon).", "r²SCAN relaxation in our DFT code, 128 runs (180 atoms): 157 to 736 s each on 16 vCPUs (AMD EPYC, Intel Xeon).", "HSE06 single point in our DFT code, 4 runs (180 atoms): 952 to 1,019 s each on 16 vCPUs (AMD EPYC)."]}